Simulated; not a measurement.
{"formula": "Ca2NiPt3Al4", "space_group": "P-4m2", "property": "orbital make-up of the electronic states", "method": {"name": "r²SCAN, with Löwdin's projections of the states", "program": "our DFT code", "known_error": "In our tests on 61 crystals, our DFT code and VASP agreed within 0.05 eV on a centre and 1 point on a share nine times in ten, but another choice of orbitals often changes a share by 10 to 60% of itself, and typically moves a centre by 0.1 eV, or by 0.3 for an early metal's d and 0.7 for a metal's p."}, "notes": ["Our DFT code projects the states on free atoms' orbitals, made orthogonal by Löwdin's method, and our own script averages over energy, so counts and shares are approximate.", "A shell's centre is the mean energy of the middle 80% of its filled states, over all its element's atoms, and its marks are the means around their 10% and 90% points. Its count includes its share of the bonds, so a formally empty shell has one too.", "Energies are from the Fermi level, and states are counted down to −12 eV, or −17 for Al 3p. A shell may have gaps between its marks, so its centre is a mean and needn't be a level. Weight in a distant band can pull a mark far out, and the centre too.", "Densities of states are of both spins, and are converged to about 5%, except beside narrow peaks and in dips. Those at the Fermi level are averaged over about 0.1 eV, so beside a steep edge they take in its tail.", "The rest of the states lies in shells that aren't named, such as most elements' outer s, or in no orbital, as between the atoms. Most metals' empty p shells aren't projected on, so their neighbours' counts and shares take in part of that weight.", "The empty d shell of Ca is projected on for the shares, and not for the counts.", "The d shell of Ca is wide enough to take in part of the neighbours' states, so its weight at the Fermi level can be too high.", "These states are calculated without spin–orbit coupling, which would split Pt 5d."], "structure": {"cell": {"a": 4.213, "c": 10.26}, "sites": [["Ca", "2g", 0, 0.5, 0.2419], ["Ni", "1a", 0, 0, 0], ["Pt", "1b", 0.5, 0.5, 0], ["Pt", "2g", 0, 0.5, 0.6365], ["Al", "1c", 0.5, 0.5, 0.5], ["Al", "1d", 0, 0, 0.5], ["Al", "2g", 0, 0.5, 0.88]], "relaxed_in": "r²SCAN", "starting_structure": "a calculated one from the Alexandria database"}, "values": {"filled_shells": {"Ni 3d": {"electrons_per_atom": 9.0, "centre_eV": -1.89, "lower_mark_eV": -2.9, "upper_mark_eV": -1.1}, "Pt 5d": {"electrons_per_atom": 9.2, "centre_eV": -4.05, "lower_mark_eV": -5.3, "upper_mark_eV": -2.7}, "Al 3p": {"electrons_per_atom": 2.3, "centre_eV": -3.44, "lower_mark_eV": -6.8, "upper_mark_eV": -0.5}}, "states_at_the_fermi_level_per_eV_per_atom": 0.49, "mean_states_per_eV_per_atom_in_ranges_from_the_fermi_level": {"−1.5 to 0 eV": 0.4, "−0.3 to 0 eV": 0.46, "0 to 0.3 eV": 0.55, "0 to 1.5 eV": 0.46}, "shares_at_the_fermi_level_percent": {"Al 3p": 38, "Ni 3d": 15, "Ca 3d": 15, "Pt 5d": 15, "the rest": 17}, "states_at_the_fermi_level_per_eV_per_atom_of_its_element": {"Ca 3d": 0.38, "Ni 3d": 0.76, "Pt 5d": 0.24, "Al 3p": 0.46}}, "ground_state": {"method": "r²SCAN", "program": "our DFT code", "energy_above_hull_meV_per_atom": 45, "magnetic_order": "none"}, "notes_on_the_results": {"notes": ["Within 1.5 eV of the Fermi level the density of states, per eV and atom and averaged over about 0.1 eV, is highest (0.58) at +0.25 eV. Within 1.5 eV of the Fermi level it is lowest (0.33) at −0.80 eV."]}, "run_times": {"this_property": ["Our DFT code, r²SCAN single point with density of states, 2 runs (10 atoms, 324 k-points, 1,792-point k-mesh for the density of states): 26 to 27 s each on 16 vCPUs (AMD EPYC).", "Of these, the runs added for the analysis of the shells (methods run: r²SCAN) used 6.9 vCPU-minutes.", "Of these, the runs added for the analysis of the Fermi level (methods run: r²SCAN) used 7.2 vCPU-minutes.", "A calculation may also rest on runs that weren't added for it."]}}